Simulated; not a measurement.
{"formula": "Sr3Ac2UN6", "space_group": "C2/m", "property": "relaxed structure and formation energy", "method": {"name": "r²SCAN", "program": "dft", "known_error": "On compounds of Pa to Cm in our tests, with or without rVV10, it missed over 50 measured formation enthalpies by 0.07 to 0.08 eV per atom and 147 volumes by 2.2% on average."}, "notes": ["A learned potential took the relaxation's first steps, and DFT finished it. No distortion of lower symmetry was looked for, except any that an order of spins or orbitals brings, so the crystal may be unstable against one.", "The values with spin–orbit coupling rest on a further run, with no atom moved. All the others leave it out. With Pa to Cm we haven't tested the coupling's effect on the formation energy against measurement, and it can differ much between functionals and between programs.", "The hull is built from a list of measured and predicted phases of these elements, in the same method. Most of those were relaxed by a learned potential and then loosely by DFT, which in a few left the potential's cell as it was.", "In our tests the cohesive energies of Th to Cm missed by up to 1 eV per atom.", "A label such as Sr1 counts that element's sites, in the structure's order.", "The formation energy is relative to fcc Sr (ferromagnetic in r²SCAN, unlike the real metal; the moments lower that metal by about 8 meV per Sr atom), fcc Ac, α-U and N₂ molecules.", "Our list of phases has no other structure of this formula, so none was compared.", "In our tests against measurement, r²SCAN bound U₂N₃ too strongly, by 0.12 to 0.15 eV per atom, though it had UN's formation energy right.", "Actinium and uranium have no stable isotopes, so this crystal is radioactive.", "The gap in r²SCAN is typically 20 to 30% too narrow, by our tests.", "With spin–orbit coupling a gap in r²SCAN is usually too narrow, so it needn't be nearer the real one than the gap without."], "values": {"formation_energy_eV_per_atom": -1.291, "energy_above_hull_meV_per_atom": 0, "cohesive_energy_eV_per_atom": 5.18, "band_gap_eV": 1.31, "gap_is_direct": false, "least_direct_gap_eV": 1.37, "density_g_per_cm3": 7.71, "volume_Å3_per_atom": 18.65, "magnetic_order": "none", "formation_energy_with_spin_orbit_eV_per_atom": -1.311, "band_gap_with_spin_orbit_eV": 1.14, "least_direct_gap_with_spin_orbit_eV": 1.21, "dimensions_of_bonding": 3, "is_polar": false, "nearest_neighbours_Å": {"U–N": 2.25, "Sr–N": 2.62, "Ac–N": 2.67}, "neighbours": {"Sr1": "6 N (4 at 2.68 and 2 at 3.02 Å) [SrN₆ octahedron, uneven bonds, angles 73 to 107°]", "Sr2": "6 N (2 at 2.62, 2 at 2.66 and 2 at 3.15 Å) [SrN₆ octahedron, uneven bonds, angles 75 to 100°]", "Ac": "6 N (2 at 2.67 and 4 at 2.68 Å), 6 Sr (4 at 3.73 and 2 at 3.79 Å), 3 Ac (2 at 3.76 and 1 at 3.80 Å) and 3 U (2 at 3.77 and 1 at 3.78 Å) [AcN₆ octahedron, angles 72 to 100°]", "U": "6 N (4 at 2.25 and 2 at 2.27 Å), 6 Sr (4 at 3.67 and 2 at 3.73 Å) and 6 Ac (4 at 3.77 and 2 at 3.78 Å) [UN₆ octahedron]", "N1": "1 U at 2.27 Å, 3 Sr (2 at 2.62 and 1 at 3.02 Å) and 2 Ac at 2.67 Å", "N2": "1 U at 2.25 Å, 3 Sr (1 at 2.66, 1 at 2.68 and 1 at 3.15 Å) and 2 Ac at 2.68 Å"}, "shortest_distances_of_other_pairs_Å": {"Sr–Sr": 3.55}, "lowest_mixture_of_other_formulas": [{"formula": "Sr3UN4", "space_group": "P2/c", "share_of_atoms": 0.667, "formation_energy_eV_per_atom": -1.288, "structure_is_from": "Alexandria"}, {"formula": "AcN", "space_group": "P6_3mc", "share_of_atoms": 0.333, "formation_energy_eV_per_atom": -1.291, "structure_is_from": "the Materials Project"}], "energy_above_that_mixture_meV_per_atom": -2}, "structure": {"cell": {"a": 6.514, "b": 11.351, "c": 6.429, "beta": 109.68}, "sites": [["Sr", "2a", 0, 0, 0], ["Sr", "4g", 0, 0.3437, 0], ["Ac", "4h", 0, 0.1674, 0.5], ["U", "2d", 0, 0.5, 0.5], ["N", "4i", 0.2802, 0, 0.7098], ["N", "8j", 0.2118, 0.3586, 0.7114]], "relaxed_in": "r²SCAN", "before_relaxation": {"source": "a calculated one from the Alexandria database", "space_group": "C2/m", "cell": {"a": 6.536, "b": 11.387, "c": 6.459, "beta": 109.62}, "sites": [["Sr", "2a", 0, 0, 0], ["Sr", "4g", 0, 0.3437, 0], ["Ac", "4h", 0, 0.1674, 0.5], ["U", "2d", 0, 0.5, 0.5], ["N", "4i", 0.279, 0, 0.7092], ["N", "8j", 0.2115, 0.3584, 0.7101]]}}, "notes_on_the_results": {"notes": ["Through its 6 N, each Sr shares edges with 6 Sr, 4 Ac and 2 U, and corners with 4 Ac and 2 U. Through its 6 N, Ac shares edges with 6 Sr, 3 Ac and 3 U, and corners with 6 Sr. Through its 6 N, U shares edges with 6 Sr and 6 Ac, and corners with 6 Sr.", "No moments survive from a start with parallel spins.", "The band gap is indirect, from the zone-boundary point k = (0.5, 0.5, −0.5) to a point near k = (0.14, 1, −0.14). The least direct gap lies at the zone-boundary point k = (0.5, 0.5, −0.5). Here k is in the reciprocal axes of the conventional cell."]}, "run_times": {"relaxation_and_ground_state": ["The learned potential PET-OMat, first guess at the structure, which DFT may not use (12 atoms): 7 s on 4 vCPUs (AMD EPYC).", "r²SCAN single point, 3 runs (12 atoms): from 17 s (3×3×3 k-mesh) to 43 s (192 k-points) on 4 vCPUs, summing to 84 s.", "r²SCAN relaxation (12 atoms, 36 k-points, 8 steps): 90 s on 4 vCPUs (Intel Xeon).", "r²SCAN single point with band energies (12 atoms, 36 k-points, bands at 119 k-points): 18 s on 16 vCPUs (Intel Xeon).", "r²SCAN single point with band energies, 2 runs (12 atoms, 36 k-points): 32 s (bands at 34 k-points) and 51 s (bands at 74 k-points) on 4 vCPUs (Intel Xeon).", "r²SCAN+SOC single point with band energies, 2 runs (12 atoms, 3×3×3 k-mesh): 32 s (bands at 11 k-points) and 6.2 min (with a search for the band edges over many further k-points) on 16 vCPUs (Intel Xeon).", "Together these used 2.2 vCPU-hours."]}}